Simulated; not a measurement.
{"formula": "RbFe(SeO3)(SeO4)", "space_group": "R-3m", "property": "effective masses", "method": {"name": "r²SCAN+U without spin–orbit coupling or phonons, as the bare bands' conductivity masses, averaged over each edge's carriers at 300 K", "program": "The DFT code and BoltzTraP2 26.3.1"}, "notes": ["A carrier's mass is the harmonic mean over directions.", "The distance to the next band is the least at one k-point, among the states within 0.1 eV of the edge.", "The masses are averaged over magnetic domains.", "The moments are held in their order, which a real crystal may have lost at 300 K. Another order, even of nearly the same energy, can halve or double a heavy mass.", "Values are capped at 50 mₑ. A heavier mass is only rough, and the interpolation's noise can make it far too light.", "These masses can depend strongly on the U, and with the same U two codes differed by a quarter in one of our tests. Real carriers in such a crystal may hop as small polarons, which are left out.", "The remaining notes are on the crystal's structure and ground state.", "In our tests on oxides, the gap in r²SCAN with a U missed measured ones by 0.5 eV on average, and was about as often too wide as too narrow.", "r²SCAN+U can choose the wrong magnetic order, or give one to a crystal that really has none."], "caution": "Some of these results are doubtful; see the notes after them.", "values": {"electron_mass_mₑ": 5.4, "electron_masses_by_direction_mₑ": {"in the ab plane": 3.6, "along c": "over 50"}, "electron_density_of_states_mass_mₑ": 7.6, "effective_density_of_conduction_states_at_300_K_per_cm3": 5.3e+20, "distance_to_the_next_conduction_band_of_its_spin_eV": 0.01, "hole_mass_mₑ": 5.8, "hole_masses_by_direction_mₑ": {"in the ab plane": 4.1, "along c": 42}, "hole_density_of_states_mass_mₑ": 8.4, "effective_density_of_valence_states_at_300_K_per_cm3": 6.1e+20, "distance_to_the_next_valence_band_of_its_spin_eV": 0.0}, "structure": {"cell": {"a": 5.447, "c": 40.867}, "sites": [["Rb", "3a", 0, 0, 0], ["Rb", "3b", 0, 0, 0.5], ["Fe", "6c", 0, 0, 0.0981], ["Se", "6c", 0, 0, 0.2289], ["Se", "6c", 0, 0, 0.385], ["O", "6c", 0, 0, 0.3455], ["O", "18h", 0.1594, 0.8406, 0.791], ["O", "18h", 0.1646, 0.8354, 0.6012]], "relaxed_in": "r²SCAN+U (U = 2.5 eV on Fe)", "starting_structure": "a measured one from the Crystallography Open Database"}, "ground_state": {"method": "r²SCAN+U", "program": "dft", "energy_above_hull_meV_per_atom": 0, "magnetic_order": "antiferromagnetic"}, "notes_on_the_results": {"notes": ["Electrons: 3.60 mₑ in the ab plane and 760 along c, with a harmonic mean of 5.39. Their density-of-states mass, with all bands and valleys, is 7.65 mₑ. At the edge's own wavevector, the next band of its spin lies 0.02 eV higher. Among the states within 0.1 eV of the edge, that vertical distance falls to about 0.01 eV.", "The magnetic cell is twice as large as the crystal's primitive cell. That folds the bands, so the next band can be the same one, brought from another wavevector.", "The remaining notes are on the crystal's structure and ground state.", "A non-collinear magnetic order, of which none was calculated, is likely to be lower."], "on_the_method": {"known_error": "We have no test on magnets or on bands as narrow as its electrons' and holes', whose masses depend strongly on the functional and the U, and whose real carriers often hop as small polarons."}}, "run_times": {"this_property": ["r²SCAN+U single point with band energies, 5 runs (44 atoms, 64 k-points, spin-polarised): from 58 s (bands at 30 k-points) to 5.3 min (bands at 320 k-points) on 16 vCPUs (AMD EPYC), summing to 18 min.", "BoltzTraP2, band interpolation and Boltzmann transport (44 atoms, 36 bands, 473 irreducible k-points): 11 s on 4 vCPUs (AMD EPYC).", "Together these used 4.9 vCPU-hours."]}}